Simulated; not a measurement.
{"series": "A molecule breaks one of a surface atom's bonds (the etchant: HF; the proton's relay: a group of the surface; the atom's end groups: (NH₂); the atom's bonds to the solid: 3; the kind of bond: an end group's)", "what_changes": "the surface and its site", "about": "These values are gathered from the members' own records, and the series may have further members that aren't given here. A pair of members is compared in the methods that have both. The methods disagree on it if two put it in opposite orders, each by more than any stated margin, and it's otherwise too close to tell if one is within that margin. Signs are counted likewise. A percentage is null where the mean size is within the margin. Agreement between methods doesn't show that they're right.", "quantities": [{"quantity": "the barrier from the lowest earlier minimum on the surface to the saddle, in eV", "methods_and_checks": [{"for": ["amorphous Si₂N₂O with 1.7 NH₂, 3.4 OH and 3.4 NH per nm²; site 2; (*N)(*O)₂Si(NH₂); bond to NH₂", "amorphous Si₃N₄ with 4.3 NH₂ and 4.3 NH per nm²; site 1; (*N)₃Si(NH₂); bond to NH₂", "amorphous Si₃N₄ with 4.3 NH₂ and 4.3 NH per nm²; site 2; (*N)₂(*NH)Si(NH₂); bond to NH₂"], "about": "Plane-wave PAW DFT on slabs in VASP 6.6.1, with no zero-point terms. A learned potential proposed the structures, r²SCAN+rVV10 converged them, and any other method is a single point on those. Where 17 saddles from the same search were set against experiments, mostly for small molecules on silicon and metals, r²SCAN+rVV10's energy from the gas was off by 0.38 eV on average (70% of their mean size), and too low in 16. Against seven measured activation energies of eliminations from silanes, halodisilanes and germanes in the gas, r²SCAN+rVV10 with zero-point terms was off by 0.18 eV on average (8%), and missed our mark on the changes between like reactions (0.28 eV off, or about 100% of their mean size). On those molecules ωB97M-V (7%) and CCSD(T) (5%) met our marks. The highest step of one atom's removal didn't predict the measured activation energies of eight whole etches of Si and SiO₂, and missed our mark. Three of those, all by halogens or their atoms, had a stage for which no path to a stable product was found, and the other five were off by 0.8 eV on average (about 80%). These checks, and any counts of repeated searches, are from calculations in our DFT code, another code. The quickest 26 of 28 steps that were searched afresh in both codes had the same sort of outcome, though in one a search found only a part of the path. Their r²SCAN+rVV10 barriers and other energies differed by a mean 0.018 eV (under 2%), and by at most 0.05 eV but for two reaction energies (0.13 and 0.28 eV), whose searches probably found different products. The other 2 weren't compared. RPBE has no dispersion term, so can put a state that dispersion binds, as it does a large adsorbed molecule, far too high. The methods' agreement is therefore also counted without it."}, {"for": ["amorphous Si₃N₄ with 4.3 NH₂ and 4.3 NH per nm²; site 3; (*N)₃Si(NH₂); bond to NH₂", "α-cristobalite SiO₂(101) with 4.9 NH₂ per nm²; site 1; (*O)₃Si(NH₂); bond to NH₂", "β-Si₃N₄(10-10) with 4.5 NH₂ and 4.5 NH per nm²; site 1; (*N)₃Si(NH₂); bond to NH₂"], "about": "Plane-wave PAW DFT on slabs in VASP 6.6.1, with no zero-point terms. A learned potential proposed the structures, r²SCAN+rVV10 converged them, and any other method is a single point on those. Where 17 saddles from the same search were set against experiments, mostly for small molecules on silicon and metals, r²SCAN+rVV10's energy from the gas was off by 0.38 eV on average (70% of their mean size), and too low in 16. Against seven measured activation energies of eliminations from silanes, halodisilanes and germanes in the gas, r²SCAN+rVV10 with zero-point terms was off by 0.18 eV on average (8%), and missed our mark on the changes between like reactions (0.28 eV off, or about 100% of their mean size). On those molecules ωB97M-V (7%) and CCSD(T) (5%) met our marks. The highest step of one atom's removal didn't predict the measured activation energies of eight whole etches of Si and SiO₂, and missed our mark. Three of those, all by halogens or their atoms, had a stage for which no path to a stable product was found, and the other five were off by 0.8 eV on average (about 80%). These checks, and any counts of repeated searches, are from calculations in our DFT code, another code. The quickest 26 of 28 steps that were searched afresh in both codes had the same sort of outcome, though in one a search found only a part of the path. Their r²SCAN+rVV10 barriers and other energies differed by a mean 0.018 eV (under 2%), and by at most 0.05 eV but for two reaction energies (0.13 and 0.28 eV), whose searches probably found different products. The other 2 weren't compared. RPBE has no dispersion term, so can put a state that dispersion binds, as it does a large adsorbed molecule, far too high. The methods' agreement is therefore also counted without it. A value “on a cluster” is a hybrid's on the slab, corrected to the named method on a cluster that is cut from it, and so isn't independent of that hybrid's."}], "members": [{"member": "amorphous Si₂N₂O with 1.7 NH₂, 3.4 OH and 3.4 NH per nm²; site 2; (*N)(*O)₂Si(NH₂); bond to NH₂", "note": "Its own record lists a doubt.", "r²SCAN+rVV10": 0.7, "HSE06-D3(BJ)": 0.8, "rev-vdW-DF2": 0.72, "RPBE": 1.0}, {"member": "amorphous Si₃N₄ with 4.3 NH₂ and 4.3 NH per nm²; site 1; (*N)₃Si(NH₂); bond to NH₂", "note": "Its own record lists a doubt.", "r²SCAN+rVV10": 1.2, "HSE06-D3(BJ)": 1.31, "rev-vdW-DF2": 1.15, "RPBE": 1.33}, {"member": "amorphous Si₃N₄ with 4.3 NH₂ and 4.3 NH per nm²; site 2; (*N)₂(*NH)Si(NH₂); bond to NH₂", "note": "Other bonds changed too, so its value isn't this step's. In its adsorbed complex a proton is shared or has passed to a base."}, {"member": "amorphous Si₃N₄ with 4.3 NH₂ and 4.3 NH per nm²; site 3; (*N)₃Si(NH₂); bond to NH₂", "note": "Its own record lists a doubt.", "r²SCAN+rVV10": 1.27, "CCSD(T) on a cluster": 1.36, "HSE06-D3(BJ)": 1.38, "rev-vdW-DF2": 1.21, "RPBE": 1.41, "ωB97M-V on a cluster": 1.34}, {"member": "α-cristobalite SiO₂(101) with 4.9 NH₂ per nm²; site 1; (*O)₃Si(NH₂); bond to NH₂", "note": "Its own record lists a doubt.", "r²SCAN+rVV10": 1.08, "CCSD(T) on a cluster": 1.29, "HSE06-D3(BJ)": 1.3, "rev-vdW-DF2": 1.1, "RPBE": 1.45, "ωB97M-V on a cluster": 1.25}, {"member": "β-Si₃N₄(10-10) with 4.5 NH₂ and 4.5 NH per nm²; site 1; (*N)₃Si(NH₂); bond to NH₂", "note": "Only a part of the step has a saddle."}], "agreement": {"margin": 0.03, "all methods but RPBE and CCSD(T) on a cluster and ωB97M-V on a cluster": {"on_each_member's_sign": {"agree": 4, "disagree": 0}, "on_each_pair's_order": {"agree": 5, "disagree": 0, "too_close_to_tell": 1}}, "all methods": {"on_each_member's_sign": {"agree": 4, "disagree": 0}, "on_each_pair's_order": {"agree": 4, "disagree": 2}}, "HSE06-D3(BJ) against r²SCAN+rVV10": {"on_each_member's_sign": {"agree": 4, "disagree": 0}, "on_each_pair's_order": {"agree": 5, "disagree": 0, "too_close_to_tell": 1}, "mean_difference": 0.135, "mean_absolute_difference_as_percent_of_the_mean_size": 12.7, "mean_absolute_difference_in_changes_between_members_as_percent_of_their_mean_size": 19.7}, "rev-vdW-DF2 against r²SCAN+rVV10": {"on_each_member's_sign": {"agree": 4, "disagree": 0}, "on_each_pair's_order": {"agree": 6, "disagree": 0}, "mean_difference": -0.0175, "mean_absolute_difference_as_percent_of_the_mean_size": 3.5, "mean_absolute_difference_in_changes_between_members_as_percent_of_their_mean_size": 16.9}, "RPBE against r²SCAN+rVV10": {"on_each_member's_sign": {"agree": 4, "disagree": 0}, "on_each_pair's_order": {"agree": 4, "disagree": 2}, "mean_difference": 0.235, "mean_absolute_difference_as_percent_of_the_mean_size": 22.1, "mean_absolute_difference_in_changes_between_members_as_percent_of_their_mean_size": 48.1}, "CCSD(T) on a cluster against r²SCAN+rVV10": {"on_each_member's_sign": {"agree": 2, "disagree": 0}, "on_each_pair's_order": {"agree": 1, "disagree": 0}, "mean_difference": 0.15, "mean_absolute_difference_as_percent_of_the_mean_size": 12.8, "mean_absolute_difference_in_changes_between_members_as_percent_of_their_mean_size": 63.2}, "ωB97M-V on a cluster against r²SCAN+rVV10": {"on_each_member's_sign": {"agree": 2, "disagree": 0}, "on_each_pair's_order": {"agree": 1, "disagree": 0}, "mean_difference": 0.12, "mean_absolute_difference_as_percent_of_the_mean_size": 10.2, "mean_absolute_difference_in_changes_between_members_as_percent_of_their_mean_size": 52.6}}}, {"quantity": "the largest rise on the whole way from the reactants to the products, any desorption included, in eV", "methods_and_checks": [{"for": ["amorphous Si₂N₂O with 1.7 NH₂, 3.4 OH and 3.4 NH per nm²; site 2; (*N)(*O)₂Si(NH₂); bond to NH₂", "amorphous Si₃N₄ with 4.3 NH₂ and 4.3 NH per nm²; site 1; (*N)₃Si(NH₂); bond to NH₂", "amorphous Si₃N₄ with 4.3 NH₂ and 4.3 NH per nm²; site 2; (*N)₂(*NH)Si(NH₂); bond to NH₂"], "about": "Plane-wave PAW DFT on slabs in VASP 6.6.1, with no zero-point terms. A learned potential proposed the structures, r²SCAN+rVV10 converged them, and any other method is a single point on those. Where 17 saddles from the same search were set against experiments, mostly for small molecules on silicon and metals, r²SCAN+rVV10's energy from the gas was off by 0.38 eV on average (70% of their mean size), and too low in 16. Against seven measured activation energies of eliminations from silanes, halodisilanes and germanes in the gas, r²SCAN+rVV10 with zero-point terms was off by 0.18 eV on average (8%), and missed our mark on the changes between like reactions (0.28 eV off, or about 100% of their mean size). On those molecules ωB97M-V (7%) and CCSD(T) (5%) met our marks. The highest step of one atom's removal didn't predict the measured activation energies of eight whole etches of Si and SiO₂, and missed our mark. Three of those, all by halogens or their atoms, had a stage for which no path to a stable product was found, and the other five were off by 0.8 eV on average (about 80%). These checks, and any counts of repeated searches, are from calculations in our DFT code, another code. The quickest 26 of 28 steps that were searched afresh in both codes had the same sort of outcome, though in one a search found only a part of the path. Their r²SCAN+rVV10 barriers and other energies differed by a mean 0.018 eV (under 2%), and by at most 0.05 eV but for two reaction energies (0.13 and 0.28 eV), whose searches probably found different products. The other 2 weren't compared. RPBE has no dispersion term, so can put a state that dispersion binds, as it does a large adsorbed molecule, far too high. The methods' agreement is therefore also counted without it."}, {"for": ["amorphous Si₃N₄ with 4.3 NH₂ and 4.3 NH per nm²; site 3; (*N)₃Si(NH₂); bond to NH₂", "α-cristobalite SiO₂(101) with 4.9 NH₂ per nm²; site 1; (*O)₃Si(NH₂); bond to NH₂", "β-Si₃N₄(10-10) with 4.5 NH₂ and 4.5 NH per nm²; site 1; (*N)₃Si(NH₂); bond to NH₂"], "about": "Plane-wave PAW DFT on slabs in VASP 6.6.1, with no zero-point terms. A learned potential proposed the structures, r²SCAN+rVV10 converged them, and any other method is a single point on those. Where 17 saddles from the same search were set against experiments, mostly for small molecules on silicon and metals, r²SCAN+rVV10's energy from the gas was off by 0.38 eV on average (70% of their mean size), and too low in 16. Against seven measured activation energies of eliminations from silanes, halodisilanes and germanes in the gas, r²SCAN+rVV10 with zero-point terms was off by 0.18 eV on average (8%), and missed our mark on the changes between like reactions (0.28 eV off, or about 100% of their mean size). On those molecules ωB97M-V (7%) and CCSD(T) (5%) met our marks. The highest step of one atom's removal didn't predict the measured activation energies of eight whole etches of Si and SiO₂, and missed our mark. Three of those, all by halogens or their atoms, had a stage for which no path to a stable product was found, and the other five were off by 0.8 eV on average (about 80%). These checks, and any counts of repeated searches, are from calculations in our DFT code, another code. The quickest 26 of 28 steps that were searched afresh in both codes had the same sort of outcome, though in one a search found only a part of the path. Their r²SCAN+rVV10 barriers and other energies differed by a mean 0.018 eV (under 2%), and by at most 0.05 eV but for two reaction energies (0.13 and 0.28 eV), whose searches probably found different products. The other 2 weren't compared. RPBE has no dispersion term, so can put a state that dispersion binds, as it does a large adsorbed molecule, far too high. The methods' agreement is therefore also counted without it. A value “on a cluster” is a hybrid's on the slab, corrected to the named method on a cluster that is cut from it, and so isn't independent of that hybrid's."}], "members": [{"member": "amorphous Si₂N₂O with 1.7 NH₂, 3.4 OH and 3.4 NH per nm²; site 2; (*N)(*O)₂Si(NH₂); bond to NH₂", "note": "Its own record lists a doubt.", "r²SCAN+rVV10": 0.7, "HSE06-D3(BJ)": 0.8, "rev-vdW-DF2": 0.72, "RPBE": 1.0}, {"member": "amorphous Si₃N₄ with 4.3 NH₂ and 4.3 NH per nm²; site 1; (*N)₃Si(NH₂); bond to NH₂", "note": "Its own record lists a doubt.", "r²SCAN+rVV10": 1.2, "HSE06-D3(BJ)": 1.31, "rev-vdW-DF2": 1.15, "RPBE": 1.33}, {"member": "amorphous Si₃N₄ with 4.3 NH₂ and 4.3 NH per nm²; site 2; (*N)₂(*NH)Si(NH₂); bond to NH₂", "note": "Other bonds changed too, so its value isn't this step's. In its adsorbed complex a proton is shared or has passed to a base."}, {"member": "amorphous Si₃N₄ with 4.3 NH₂ and 4.3 NH per nm²; site 3; (*N)₃Si(NH₂); bond to NH₂", "note": "Its own record lists a doubt.", "r²SCAN+rVV10": 1.27, "CCSD(T) on a cluster": 1.36, "HSE06-D3(BJ)": 1.38, "rev-vdW-DF2": 1.21, "RPBE": 1.41, "ωB97M-V on a cluster": 1.34}, {"member": "α-cristobalite SiO₂(101) with 4.9 NH₂ per nm²; site 1; (*O)₃Si(NH₂); bond to NH₂", "note": "Its own record lists a doubt.", "r²SCAN+rVV10": 1.08, "CCSD(T) on a cluster": 1.29, "HSE06-D3(BJ)": 1.3, "rev-vdW-DF2": 1.1, "RPBE": 1.45, "ωB97M-V on a cluster": 1.25}, {"member": "β-Si₃N₄(10-10) with 4.5 NH₂ and 4.5 NH per nm²; site 1; (*N)₃Si(NH₂); bond to NH₂", "note": "Only a part of the step has a saddle."}], "agreement": {"margin": 0.03, "all methods but RPBE and CCSD(T) on a cluster and ωB97M-V on a cluster": {"on_each_member's_sign": {"agree": 4, "disagree": 0}, "on_each_pair's_order": {"agree": 5, "disagree": 0, "too_close_to_tell": 1}}, "all methods": {"on_each_member's_sign": {"agree": 4, "disagree": 0}, "on_each_pair's_order": {"agree": 4, "disagree": 2}}, "HSE06-D3(BJ) against r²SCAN+rVV10": {"on_each_member's_sign": {"agree": 4, "disagree": 0}, "on_each_pair's_order": {"agree": 5, "disagree": 0, "too_close_to_tell": 1}, "mean_difference": 0.135, "mean_absolute_difference_as_percent_of_the_mean_size": 12.7, "mean_absolute_difference_in_changes_between_members_as_percent_of_their_mean_size": 19.7}, "rev-vdW-DF2 against r²SCAN+rVV10": {"on_each_member's_sign": {"agree": 4, "disagree": 0}, "on_each_pair's_order": {"agree": 6, "disagree": 0}, "mean_difference": -0.0175, "mean_absolute_difference_as_percent_of_the_mean_size": 3.5, "mean_absolute_difference_in_changes_between_members_as_percent_of_their_mean_size": 16.9}, "RPBE against r²SCAN+rVV10": {"on_each_member's_sign": {"agree": 4, "disagree": 0}, "on_each_pair's_order": {"agree": 4, "disagree": 2}, "mean_difference": 0.235, "mean_absolute_difference_as_percent_of_the_mean_size": 22.1, "mean_absolute_difference_in_changes_between_members_as_percent_of_their_mean_size": 48.1}, "CCSD(T) on a cluster against r²SCAN+rVV10": {"on_each_member's_sign": {"agree": 2, "disagree": 0}, "on_each_pair's_order": {"agree": 1, "disagree": 0}, "mean_difference": 0.15, "mean_absolute_difference_as_percent_of_the_mean_size": 12.8, "mean_absolute_difference_in_changes_between_members_as_percent_of_their_mean_size": 63.2}, "ωB97M-V on a cluster against r²SCAN+rVV10": {"on_each_member's_sign": {"agree": 2, "disagree": 0}, "on_each_pair's_order": {"agree": 1, "disagree": 0}, "mean_difference": 0.12, "mean_absolute_difference_as_percent_of_the_mean_size": 10.2, "mean_absolute_difference_in_changes_between_members_as_percent_of_their_mean_size": 52.6}}}, {"quantity": "the saddle's energy from the gas, in eV", "methods_and_checks": [{"for": ["amorphous Si₂N₂O with 1.7 NH₂, 3.4 OH and 3.4 NH per nm²; site 2; (*N)(*O)₂Si(NH₂); bond to NH₂", "amorphous Si₃N₄ with 4.3 NH₂ and 4.3 NH per nm²; site 1; (*N)₃Si(NH₂); bond to NH₂", "amorphous Si₃N₄ with 4.3 NH₂ and 4.3 NH per nm²; site 2; (*N)₂(*NH)Si(NH₂); bond to NH₂"], "about": "Plane-wave PAW DFT on slabs in VASP 6.6.1, with no zero-point terms. A learned potential proposed the structures, r²SCAN+rVV10 converged them, and any other method is a single point on those. Where 17 saddles from the same search were set against experiments, mostly for small molecules on silicon and metals, r²SCAN+rVV10's energy from the gas was off by 0.38 eV on average (70% of their mean size), and too low in 16. Against seven measured activation energies of eliminations from silanes, halodisilanes and germanes in the gas, r²SCAN+rVV10 with zero-point terms was off by 0.18 eV on average (8%), and missed our mark on the changes between like reactions (0.28 eV off, or about 100% of their mean size). On those molecules ωB97M-V (7%) and CCSD(T) (5%) met our marks. The highest step of one atom's removal didn't predict the measured activation energies of eight whole etches of Si and SiO₂, and missed our mark. Three of those, all by halogens or their atoms, had a stage for which no path to a stable product was found, and the other five were off by 0.8 eV on average (about 80%). These checks, and any counts of repeated searches, are from calculations in our DFT code, another code. The quickest 26 of 28 steps that were searched afresh in both codes had the same sort of outcome, though in one a search found only a part of the path. Their r²SCAN+rVV10 barriers and other energies differed by a mean 0.018 eV (under 2%), and by at most 0.05 eV but for two reaction energies (0.13 and 0.28 eV), whose searches probably found different products. The other 2 weren't compared. RPBE has no dispersion term, so can put a state that dispersion binds, as it does a large adsorbed molecule, far too high. The methods' agreement is therefore also counted without it."}, {"for": ["amorphous Si₃N₄ with 4.3 NH₂ and 4.3 NH per nm²; site 3; (*N)₃Si(NH₂); bond to NH₂", "α-cristobalite SiO₂(101) with 4.9 NH₂ per nm²; site 1; (*O)₃Si(NH₂); bond to NH₂", "β-Si₃N₄(10-10) with 4.5 NH₂ and 4.5 NH per nm²; site 1; (*N)₃Si(NH₂); bond to NH₂"], "about": "Plane-wave PAW DFT on slabs in VASP 6.6.1, with no zero-point terms. A learned potential proposed the structures, r²SCAN+rVV10 converged them, and any other method is a single point on those. Where 17 saddles from the same search were set against experiments, mostly for small molecules on silicon and metals, r²SCAN+rVV10's energy from the gas was off by 0.38 eV on average (70% of their mean size), and too low in 16. Against seven measured activation energies of eliminations from silanes, halodisilanes and germanes in the gas, r²SCAN+rVV10 with zero-point terms was off by 0.18 eV on average (8%), and missed our mark on the changes between like reactions (0.28 eV off, or about 100% of their mean size). On those molecules ωB97M-V (7%) and CCSD(T) (5%) met our marks. The highest step of one atom's removal didn't predict the measured activation energies of eight whole etches of Si and SiO₂, and missed our mark. Three of those, all by halogens or their atoms, had a stage for which no path to a stable product was found, and the other five were off by 0.8 eV on average (about 80%). These checks, and any counts of repeated searches, are from calculations in our DFT code, another code. The quickest 26 of 28 steps that were searched afresh in both codes had the same sort of outcome, though in one a search found only a part of the path. Their r²SCAN+rVV10 barriers and other energies differed by a mean 0.018 eV (under 2%), and by at most 0.05 eV but for two reaction energies (0.13 and 0.28 eV), whose searches probably found different products. The other 2 weren't compared. RPBE has no dispersion term, so can put a state that dispersion binds, as it does a large adsorbed molecule, far too high. The methods' agreement is therefore also counted without it. A value “on a cluster” is a hybrid's on the slab, corrected to the named method on a cluster that is cut from it, and so isn't independent of that hybrid's."}], "members": [{"member": "amorphous Si₂N₂O with 1.7 NH₂, 3.4 OH and 3.4 NH per nm²; site 2; (*N)(*O)₂Si(NH₂); bond to NH₂", "note": "Its own record lists a doubt.", "r²SCAN+rVV10": -0.29, "HSE06-D3(BJ)": -0.12, "rev-vdW-DF2": -0.22, "RPBE": 0.39}, {"member": "amorphous Si₃N₄ with 4.3 NH₂ and 4.3 NH per nm²; site 1; (*N)₃Si(NH₂); bond to NH₂", "note": "Its own record lists a doubt.", "r²SCAN+rVV10": 0.18, "HSE06-D3(BJ)": 0.37, "rev-vdW-DF2": 0.17, "RPBE": 0.69}, {"member": "amorphous Si₃N₄ with 4.3 NH₂ and 4.3 NH per nm²; site 2; (*N)₂(*NH)Si(NH₂); bond to NH₂", "note": "Its own record lists a doubt. In its adsorbed complex a proton is shared or has passed to a base.", "r²SCAN+rVV10": 0.34, "HSE06-D3(BJ)": 0.46, "rev-vdW-DF2": 0.28, "RPBE": 0.68}, {"member": "amorphous Si₃N₄ with 4.3 NH₂ and 4.3 NH per nm²; site 3; (*N)₃Si(NH₂); bond to NH₂", "note": "Its own record lists a doubt.", "r²SCAN+rVV10": 0.26, "CCSD(T) on a cluster": 0.54, "HSE06-D3(BJ)": 0.44, "rev-vdW-DF2": 0.24, "RPBE": 0.77, "ωB97M-V on a cluster": 0.47}, {"member": "α-cristobalite SiO₂(101) with 4.9 NH₂ per nm²; site 1; (*O)₃Si(NH₂); bond to NH₂", "note": "Its own record lists a doubt.", "r²SCAN+rVV10": 0.38, "CCSD(T) on a cluster": 0.74, "HSE06-D3(BJ)": 0.64, "rev-vdW-DF2": 0.45, "RPBE": 1.02, "ωB97M-V on a cluster": 0.66}, {"member": "β-Si₃N₄(10-10) with 4.5 NH₂ and 4.5 NH per nm²; site 1; (*N)₃Si(NH₂); bond to NH₂", "note": "Only a part of the step has a saddle."}], "agreement": {"margin": 0.03, "all methods but RPBE and CCSD(T) on a cluster and ωB97M-V on a cluster": {"on_each_member's_sign": {"agree": 5, "disagree": 0}, "on_each_pair's_order": {"agree": 9, "disagree": 0, "too_close_to_tell": 1}}, "all methods": {"on_each_member's_sign": {"agree": 4, "disagree": 1}, "on_each_pair's_order": {"agree": 8, "disagree": 1, "too_close_to_tell": 1}}, "HSE06-D3(BJ) against r²SCAN+rVV10": {"on_each_member's_sign": {"agree": 5, "disagree": 0}, "on_each_pair's_order": {"agree": 9, "disagree": 0, "too_close_to_tell": 1}, "mean_difference": 0.184, "mean_absolute_difference_as_percent_of_the_mean_size": 63.4, "mean_absolute_difference_in_changes_between_members_as_percent_of_their_mean_size": 20.0}, "rev-vdW-DF2 against r²SCAN+rVV10": {"on_each_member's_sign": {"agree": 5, "disagree": 0}, "on_each_pair's_order": {"agree": 10, "disagree": 0}, "mean_difference": 0.01, "mean_absolute_difference_as_percent_of_the_mean_size": 15.9, "mean_absolute_difference_in_changes_between_members_as_percent_of_their_mean_size": 23.3}, "RPBE against r²SCAN+rVV10": {"on_each_member's_sign": {"agree": 4, "disagree": 1}, "on_each_pair's_order": {"agree": 8, "disagree": 1, "too_close_to_tell": 1}, "mean_difference": 0.536, "mean_absolute_difference_as_percent_of_the_mean_size": 184.8, "mean_absolute_difference_in_changes_between_members_as_percent_of_their_mean_size": 54.0}, "CCSD(T) on a cluster against r²SCAN+rVV10": {"on_each_member's_sign": {"agree": 2, "disagree": 0}, "on_each_pair's_order": {"agree": 1, "disagree": 0}, "mean_difference": 0.32, "mean_absolute_difference_as_percent_of_the_mean_size": 100.0, "mean_absolute_difference_in_changes_between_members_as_percent_of_their_mean_size": 66.7}, "ωB97M-V on a cluster against r²SCAN+rVV10": {"on_each_member's_sign": {"agree": 2, "disagree": 0}, "on_each_pair's_order": {"agree": 1, "disagree": 0}, "mean_difference": 0.245, "mean_absolute_difference_as_percent_of_the_mean_size": 76.6, "mean_absolute_difference_in_changes_between_members_as_percent_of_their_mean_size": 58.3}}}, {"quantity": "the adsorption energy, in eV", "methods_and_checks": [{"for": ["amorphous Si₂N₂O with 1.7 NH₂, 3.4 OH and 3.4 NH per nm²; site 2; (*N)(*O)₂Si(NH₂); bond to NH₂", "amorphous Si₃N₄ with 4.3 NH₂ and 4.3 NH per nm²; site 1; (*N)₃Si(NH₂); bond to NH₂", "amorphous Si₃N₄ with 4.3 NH₂ and 4.3 NH per nm²; site 2; (*N)₂(*NH)Si(NH₂); bond to NH₂"], "about": "Plane-wave PAW DFT on slabs in VASP 6.6.1, with no zero-point terms. A learned potential proposed the structures, r²SCAN+rVV10 converged them, and any other method is a single point on those. Where 17 saddles from the same search were set against experiments, mostly for small molecules on silicon and metals, r²SCAN+rVV10's energy from the gas was off by 0.38 eV on average (70% of their mean size), and too low in 16. Against seven measured activation energies of eliminations from silanes, halodisilanes and germanes in the gas, r²SCAN+rVV10 with zero-point terms was off by 0.18 eV on average (8%), and missed our mark on the changes between like reactions (0.28 eV off, or about 100% of their mean size). On those molecules ωB97M-V (7%) and CCSD(T) (5%) met our marks. The highest step of one atom's removal didn't predict the measured activation energies of eight whole etches of Si and SiO₂, and missed our mark. Three of those, all by halogens or their atoms, had a stage for which no path to a stable product was found, and the other five were off by 0.8 eV on average (about 80%). These checks, and any counts of repeated searches, are from calculations in our DFT code, another code. The quickest 26 of 28 steps that were searched afresh in both codes had the same sort of outcome, though in one a search found only a part of the path. Their r²SCAN+rVV10 barriers and other energies differed by a mean 0.018 eV (under 2%), and by at most 0.05 eV but for two reaction energies (0.13 and 0.28 eV), whose searches probably found different products. The other 2 weren't compared. RPBE has no dispersion term, so can put a state that dispersion binds, as it does a large adsorbed molecule, far too high. The methods' agreement is therefore also counted without it."}, {"for": ["amorphous Si₃N₄ with 4.3 NH₂ and 4.3 NH per nm²; site 3; (*N)₃Si(NH₂); bond to NH₂", "α-cristobalite SiO₂(101) with 4.9 NH₂ per nm²; site 1; (*O)₃Si(NH₂); bond to NH₂", "β-Si₃N₄(10-10) with 4.5 NH₂ and 4.5 NH per nm²; site 1; (*N)₃Si(NH₂); bond to NH₂"], "about": "Plane-wave PAW DFT on slabs in VASP 6.6.1, with no zero-point terms. A learned potential proposed the structures, r²SCAN+rVV10 converged them, and any other method is a single point on those. Where 17 saddles from the same search were set against experiments, mostly for small molecules on silicon and metals, r²SCAN+rVV10's energy from the gas was off by 0.38 eV on average (70% of their mean size), and too low in 16. Against seven measured activation energies of eliminations from silanes, halodisilanes and germanes in the gas, r²SCAN+rVV10 with zero-point terms was off by 0.18 eV on average (8%), and missed our mark on the changes between like reactions (0.28 eV off, or about 100% of their mean size). On those molecules ωB97M-V (7%) and CCSD(T) (5%) met our marks. The highest step of one atom's removal didn't predict the measured activation energies of eight whole etches of Si and SiO₂, and missed our mark. Three of those, all by halogens or their atoms, had a stage for which no path to a stable product was found, and the other five were off by 0.8 eV on average (about 80%). These checks, and any counts of repeated searches, are from calculations in our DFT code, another code. The quickest 26 of 28 steps that were searched afresh in both codes had the same sort of outcome, though in one a search found only a part of the path. Their r²SCAN+rVV10 barriers and other energies differed by a mean 0.018 eV (under 2%), and by at most 0.05 eV but for two reaction energies (0.13 and 0.28 eV), whose searches probably found different products. The other 2 weren't compared. RPBE has no dispersion term, so can put a state that dispersion binds, as it does a large adsorbed molecule, far too high. The methods' agreement is therefore also counted without it. A value “on a cluster” is a hybrid's on the slab, corrected to the named method on a cluster that is cut from it, and so isn't independent of that hybrid's."}], "members": [{"member": "amorphous Si₂N₂O with 1.7 NH₂, 3.4 OH and 3.4 NH per nm²; site 2; (*N)(*O)₂Si(NH₂); bond to NH₂", "note": "Its own record lists a doubt.", "r²SCAN+rVV10": -0.99, "HSE06-D3(BJ)": -0.92, "rev-vdW-DF2": -0.94, "RPBE": -0.61}, {"member": "amorphous Si₃N₄ with 4.3 NH₂ and 4.3 NH per nm²; site 1; (*N)₃Si(NH₂); bond to NH₂", "note": "Its own record lists a doubt.", "r²SCAN+rVV10": -1.01, "HSE06-D3(BJ)": -0.94, "rev-vdW-DF2": -0.97, "RPBE": -0.64}, {"member": "amorphous Si₃N₄ with 4.3 NH₂ and 4.3 NH per nm²; site 2; (*N)₂(*NH)Si(NH₂); bond to NH₂", "note": "Its own record lists a doubt. In its adsorbed complex a proton is shared or has passed to a base.", "r²SCAN+rVV10": -0.93, "HSE06-D3(BJ)": -0.86, "rev-vdW-DF2": -0.92, "RPBE": -0.54}, {"member": "amorphous Si₃N₄ with 4.3 NH₂ and 4.3 NH per nm²; site 3; (*N)₃Si(NH₂); bond to NH₂", "note": "Its own record lists a doubt.", "r²SCAN+rVV10": -1.01, "CCSD(T) on a cluster": -0.83, "HSE06-D3(BJ)": -0.94, "rev-vdW-DF2": -0.97, "RPBE": -0.64, "ωB97M-V on a cluster": -0.87}, {"member": "α-cristobalite SiO₂(101) with 4.9 NH₂ per nm²; site 1; (*O)₃Si(NH₂); bond to NH₂", "note": "Its own record lists a doubt.", "r²SCAN+rVV10": -0.71, "CCSD(T) on a cluster": -0.55, "HSE06-D3(BJ)": -0.66, "rev-vdW-DF2": -0.65, "RPBE": -0.43, "ωB97M-V on a cluster": -0.59}, {"member": "β-Si₃N₄(10-10) with 4.5 NH₂ and 4.5 NH per nm²; site 1; (*N)₃Si(NH₂); bond to NH₂", "note": "Its own record lists a doubt.", "r²SCAN+rVV10": -0.9, "CCSD(T) on a cluster": -0.7, "HSE06-D3(BJ)": -0.85, "rev-vdW-DF2": -0.86, "RPBE": -0.51, "ωB97M-V on a cluster": -0.76}], "agreement": {"margin": 0.03, "all methods but RPBE and CCSD(T) on a cluster and ωB97M-V on a cluster": {"on_each_member's_sign": {"agree": 6, "disagree": 0}, "on_each_pair's_order": {"agree": 10, "disagree": 0, "too_close_to_tell": 5}}, "all methods": {"on_each_member's_sign": {"agree": 6, "disagree": 0}, "on_each_pair's_order": {"agree": 10, "disagree": 0, "too_close_to_tell": 5}}, "HSE06-D3(BJ) against r²SCAN+rVV10": {"on_each_member's_sign": {"agree": 6, "disagree": 0}, "on_each_pair's_order": {"agree": 11, "disagree": 0, "too_close_to_tell": 4}, "mean_difference": 0.0633, "mean_absolute_difference_as_percent_of_the_mean_size": 6.8, "mean_absolute_difference_in_changes_between_members_as_percent_of_their_mean_size": 8.5}, "rev-vdW-DF2 against r²SCAN+rVV10": {"on_each_member's_sign": {"agree": 6, "disagree": 0}, "on_each_pair's_order": {"agree": 10, "disagree": 0, "too_close_to_tell": 5}, "mean_difference": 0.04, "mean_absolute_difference_as_percent_of_the_mean_size": 4.3, "mean_absolute_difference_in_changes_between_members_as_percent_of_their_mean_size": 14.8}, "RPBE against r²SCAN+rVV10": {"on_each_member's_sign": {"agree": 6, "disagree": 0}, "on_each_pair's_order": {"agree": 11, "disagree": 0, "too_close_to_tell": 4}, "mean_difference": 0.363, "mean_absolute_difference_as_percent_of_the_mean_size": 39.3, "mean_absolute_difference_in_changes_between_members_as_percent_of_their_mean_size": 32.8}, "CCSD(T) on a cluster against r²SCAN+rVV10": {"on_each_member's_sign": {"agree": 3, "disagree": 0}, "on_each_pair's_order": {"agree": 3, "disagree": 0}, "mean_difference": 0.18, "mean_absolute_difference_as_percent_of_the_mean_size": 20.6, "mean_absolute_difference_in_changes_between_members_as_percent_of_their_mean_size": 13.3}, "ωB97M-V on a cluster against r²SCAN+rVV10": {"on_each_member's_sign": {"agree": 3, "disagree": 0}, "on_each_pair's_order": {"agree": 3, "disagree": 0}, "mean_difference": 0.133, "mean_absolute_difference_as_percent_of_the_mean_size": 15.3, "mean_absolute_difference_in_changes_between_members_as_percent_of_their_mean_size": 6.7}}}, {"quantity": "the reaction energy, in eV", "methods_and_checks": [{"for": ["amorphous Si₂N₂O with 1.7 NH₂, 3.4 OH and 3.4 NH per nm²; site 2; (*N)(*O)₂Si(NH₂); bond to NH₂", "amorphous Si₃N₄ with 4.3 NH₂ and 4.3 NH per nm²; site 1; (*N)₃Si(NH₂); bond to NH₂", "amorphous Si₃N₄ with 4.3 NH₂ and 4.3 NH per nm²; site 2; (*N)₂(*NH)Si(NH₂); bond to NH₂"], "about": "Plane-wave PAW DFT on slabs in VASP 6.6.1, with no zero-point terms. A learned potential proposed the structures, r²SCAN+rVV10 converged them, and any other method is a single point on those. Where 17 saddles from the same search were set against experiments, mostly for small molecules on silicon and metals, r²SCAN+rVV10's energy from the gas was off by 0.38 eV on average (70% of their mean size), and too low in 16. Against seven measured activation energies of eliminations from silanes, halodisilanes and germanes in the gas, r²SCAN+rVV10 with zero-point terms was off by 0.18 eV on average (8%), and missed our mark on the changes between like reactions (0.28 eV off, or about 100% of their mean size). On those molecules ωB97M-V (7%) and CCSD(T) (5%) met our marks. The highest step of one atom's removal didn't predict the measured activation energies of eight whole etches of Si and SiO₂, and missed our mark. Three of those, all by halogens or their atoms, had a stage for which no path to a stable product was found, and the other five were off by 0.8 eV on average (about 80%). These checks, and any counts of repeated searches, are from calculations in our DFT code, another code. The quickest 26 of 28 steps that were searched afresh in both codes had the same sort of outcome, though in one a search found only a part of the path. Their r²SCAN+rVV10 barriers and other energies differed by a mean 0.018 eV (under 2%), and by at most 0.05 eV but for two reaction energies (0.13 and 0.28 eV), whose searches probably found different products. The other 2 weren't compared. RPBE has no dispersion term, so can put a state that dispersion binds, as it does a large adsorbed molecule, far too high. The methods' agreement is therefore also counted without it."}, {"for": ["amorphous Si₃N₄ with 4.3 NH₂ and 4.3 NH per nm²; site 3; (*N)₃Si(NH₂); bond to NH₂", "α-cristobalite SiO₂(101) with 4.9 NH₂ per nm²; site 1; (*O)₃Si(NH₂); bond to NH₂", "β-Si₃N₄(10-10) with 4.5 NH₂ and 4.5 NH per nm²; site 1; (*N)₃Si(NH₂); bond to NH₂"], "about": "Plane-wave PAW DFT on slabs in VASP 6.6.1, with no zero-point terms. A learned potential proposed the structures, r²SCAN+rVV10 converged them, and any other method is a single point on those. Where 17 saddles from the same search were set against experiments, mostly for small molecules on silicon and metals, r²SCAN+rVV10's energy from the gas was off by 0.38 eV on average (70% of their mean size), and too low in 16. Against seven measured activation energies of eliminations from silanes, halodisilanes and germanes in the gas, r²SCAN+rVV10 with zero-point terms was off by 0.18 eV on average (8%), and missed our mark on the changes between like reactions (0.28 eV off, or about 100% of their mean size). On those molecules ωB97M-V (7%) and CCSD(T) (5%) met our marks. The highest step of one atom's removal didn't predict the measured activation energies of eight whole etches of Si and SiO₂, and missed our mark. Three of those, all by halogens or their atoms, had a stage for which no path to a stable product was found, and the other five were off by 0.8 eV on average (about 80%). These checks, and any counts of repeated searches, are from calculations in our DFT code, another code. The quickest 26 of 28 steps that were searched afresh in both codes had the same sort of outcome, though in one a search found only a part of the path. Their r²SCAN+rVV10 barriers and other energies differed by a mean 0.018 eV (under 2%), and by at most 0.05 eV but for two reaction energies (0.13 and 0.28 eV), whose searches probably found different products. The other 2 weren't compared. RPBE has no dispersion term, so can put a state that dispersion binds, as it does a large adsorbed molecule, far too high. The methods' agreement is therefore also counted without it. A value “on a cluster” is a hybrid's on the slab, corrected to the named method on a cluster that is cut from it, and so isn't independent of that hybrid's."}], "members": [{"member": "amorphous Si₂N₂O with 1.7 NH₂, 3.4 OH and 3.4 NH per nm²; site 2; (*N)(*O)₂Si(NH₂); bond to NH₂", "note": "Its own record lists a doubt.", "r²SCAN+rVV10": -0.91, "HSE06-D3(BJ)": -0.82, "rev-vdW-DF2": -0.81, "RPBE": -0.92}, {"member": "amorphous Si₃N₄ with 4.3 NH₂ and 4.3 NH per nm²; site 1; (*N)₃Si(NH₂); bond to NH₂", "note": "Its own record lists a doubt.", "r²SCAN+rVV10": -1.08, "HSE06-D3(BJ)": -0.97, "rev-vdW-DF2": -0.99, "RPBE": -1.11}, {"member": "amorphous Si₃N₄ with 4.3 NH₂ and 4.3 NH per nm²; site 2; (*N)₂(*NH)Si(NH₂); bond to NH₂", "note": "Its own record lists a doubt. In its adsorbed complex a proton is shared or has passed to a base.", "r²SCAN+rVV10": -0.98, "HSE06-D3(BJ)": -0.86, "rev-vdW-DF2": -0.89, "RPBE": -1.08}, {"member": "amorphous Si₃N₄ with 4.3 NH₂ and 4.3 NH per nm²; site 3; (*N)₃Si(NH₂); bond to NH₂", "note": "Its own record lists a doubt.", "r²SCAN+rVV10": -1.06, "CCSD(T) on a cluster": -1.0, "HSE06-D3(BJ)": -0.95, "rev-vdW-DF2": -0.98, "RPBE": -1.18, "ωB97M-V on a cluster": -1.0}, {"member": "α-cristobalite SiO₂(101) with 4.9 NH₂ per nm²; site 1; (*O)₃Si(NH₂); bond to NH₂", "note": "Its own record lists a doubt.", "r²SCAN+rVV10": -0.85, "CCSD(T) on a cluster": -0.83, "HSE06-D3(BJ)": -0.75, "rev-vdW-DF2": -0.75, "RPBE": -0.91, "ωB97M-V on a cluster": -0.8}, {"member": "β-Si₃N₄(10-10) with 4.5 NH₂ and 4.5 NH per nm²; site 1; (*N)₃Si(NH₂); bond to NH₂", "note": "Its own record lists a doubt.", "r²SCAN+rVV10": -1.13, "CCSD(T) on a cluster": -1.05, "HSE06-D3(BJ)": -1.01, "rev-vdW-DF2": -1.03, "RPBE": -1.19, "ωB97M-V on a cluster": -1.07}], "agreement": {"margin": 0.03, "all methods but RPBE and CCSD(T) on a cluster and ωB97M-V on a cluster": {"on_each_member's_sign": {"agree": 6, "disagree": 0}, "on_each_pair's_order": {"agree": 14, "disagree": 0, "too_close_to_tell": 1}}, "all methods": {"on_each_member's_sign": {"agree": 6, "disagree": 0}, "on_each_pair's_order": {"agree": 11, "disagree": 0, "too_close_to_tell": 4}}, "HSE06-D3(BJ) against r²SCAN+rVV10": {"on_each_member's_sign": {"agree": 6, "disagree": 0}, "on_each_pair's_order": {"agree": 14, "disagree": 0, "too_close_to_tell": 1}, "mean_difference": 0.108, "mean_absolute_difference_as_percent_of_the_mean_size": 10.8, "mean_absolute_difference_in_changes_between_members_as_percent_of_their_mean_size": 10.6}, "rev-vdW-DF2 against r²SCAN+rVV10": {"on_each_member's_sign": {"agree": 6, "disagree": 0}, "on_each_pair's_order": {"agree": 14, "disagree": 0, "too_close_to_tell": 1}, "mean_difference": 0.0933, "mean_absolute_difference_as_percent_of_the_mean_size": 9.3, "mean_absolute_difference_in_changes_between_members_as_percent_of_their_mean_size": 7.0}, "RPBE against r²SCAN+rVV10": {"on_each_member's_sign": {"agree": 6, "disagree": 0}, "on_each_pair's_order": {"agree": 11, "disagree": 0, "too_close_to_tell": 4}, "mean_difference": -0.0633, "mean_absolute_difference_as_percent_of_the_mean_size": 6.3, "mean_absolute_difference_in_changes_between_members_as_percent_of_their_mean_size": 38.2}, "CCSD(T) on a cluster against r²SCAN+rVV10": {"on_each_member's_sign": {"agree": 3, "disagree": 0}, "on_each_pair's_order": {"agree": 3, "disagree": 0}, "mean_difference": 0.0533, "mean_absolute_difference_as_percent_of_the_mean_size": 5.3, "mean_absolute_difference_in_changes_between_members_as_percent_of_their_mean_size": 21.4}, "ωB97M-V on a cluster against r²SCAN+rVV10": {"on_each_member's_sign": {"agree": 3, "disagree": 0}, "on_each_pair's_order": {"agree": 3, "disagree": 0}, "mean_difference": 0.0567, "mean_absolute_difference_as_percent_of_the_mean_size": 5.6, "mean_absolute_difference_in_changes_between_members_as_percent_of_their_mean_size": 3.6}}}]}